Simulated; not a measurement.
{"material": "amorphous Hf₀.₆Ti₀.₄O₂ on GaN", "family": "amorphous insulators on GaN and silicon carbide", "design": {"channel": "GaN", "host": "Hf", "guest": "Ti", "share": 0.4, "nitrogen": 0}, "what": "one periodic stack of amorphous Hf₀.₆Ti₀.₄O₂ and GaN(0001), with two interfaces", "formula": "Ga120Hf21Ti14H18N120O79", "method": "Quenched from the melt with the learned potential PET-MAD, and partly relaxed in r²SCAN with the channel's inner planes held. The barriers use this stack's line-up, HSE06 edges for the channel, and dielectric-dependent PBE0 edges for the vibrating glass. The channel is two mirrored halves, whose backs are capped with hydrogen and face each other across a gap.", "check_against_measurements": {"summary": "Barriers for holes were compared with 18 photoemission values from three groups, mostly of simple oxides on GaN. A change of insulator within one group's values was 0.63 eV off, against 1.03 eV for predicting no change, but among the metal oxides alone it was hardly better than predicting no change. Barriers for electrons failed the same check (1.6 eV off, no better than no change), and oxynitrides, the interface's own dipole and the other properties are unchecked.", "properties": {"barrier for holes": {"bar": "missed, with an error in a change of 0.63 eV, where 0.5 was allowed and predicting no change gives 1.03", "least_change_taken_as_resolved": "0.65 eV"}}, "failed": {"barrier for electrons": "an error in a change of 1.63 eV, against a bar of 0.50 and 1.60 for predicting no change"}}, "known_limit": "Against 12 measured cases on GaN and SiC, ten of this method's conduction edges were within about 0.8 eV, as often high as low. MgO's was about 3 eV too low, and that of an oxide of Al and Ti 1.5 eV too high. So a change in the barrier for electrons between insulators was no better than predicting none.", "caveats": ["By our own rule, a cell is partly crystallised if its cations' strongest Bragg peak is over half a perfect crystal's. Glassy ones have 0.15 to 0.4 of it, and some lie between.", "The hybrid's gaps of these glasses can miss those of real films by about 2 eV either way. Silica's is 9.9 eV against a measured 8.9 (Afanas'ev and Stesmans, 2000), and MgO's barriers on GaN are 2.3 eV for holes and 0.1 for electrons, against a measured 1.2 and 2.8 (Supardan and colleagues, 2019)."], "against_photoemission": "This very pair wasn't compared. In the check's HfO₂ on GaN, the barrier for holes is 0.31 eV above the median of 2 series of measurements (whose values span 1.3 eV). This design may miss by another amount.", "quench_ps": 13.8, "partly_crystallised": false, "strongest_bragg_peak_of_the_cations": 0.232, "barriers_ev": {"electrons": 1.121, "holes": 1.058}, "r2scan_gap_at_one_k_point_ev": 2.33, "largest_force_left_ev_angstrom": 0.055, "structure_from_learned_potential": {"lattice_angstrom": [[9.567, 5.524, 0.0], [-9.567, 5.524, 0.0], [0.0, 0.0, 44.166]], "sites_fractional": [["Ga", 0.9957, 0.497, 0.6346], ["Ga", 0.1639, 0.8301, 0.636], ["Ga", 0.9995, 0.9969, 0.636], ["Ga", 0.1617, 0.3325, 0.6368], ["Ga", 0.3268, 0.6635, 0.6361], ["Ga", 0.3312, 0.1641, 0.6353], ["Ga", 0.4956, 0.4991, 0.6344], ["Ga", 0.6634, 0.8294, 0.6347], ["Ga", 0.4986, 0.9982, 0.6338], ["Ga", 0.6644, 0.3346, 0.6318], ["Ga", 0.832, 0.6656, 0.6347], ["Ga", 0.8306, 0.1616, 0.6348], ["N", 0.1627, 0.664, 0.6211], ["N", 0.329, 0.9956, 0.6207], ["N", 0.1646, 0.1655, 0.6221], ["N", 0.327, 0.4983, 0.6208], ["N", 0.4957, 0.8292, 0.6211], ["N", 0.4953, 0.3326, 0.62], ["N", 0.6658, 0.6648, 0.6205], ["N", 0.832, 0.9952, 0.6208], ["N", 0.6666, 0.1665, 0.62], ["N", 0.832, 0.4999, 0.6197], ["N", 0.9994, 0.8317, 0.6209], ["N", 0.9947, 0.3308, 0.6204], ["Ga", 0.1665, 0.6666, 0.5767], ["Ga", 0.3323, 0.9992, 0.5765], ["Ga", 0.1663, 0.1668, 0.5772], ["Ga", 0.3319, 0.4997, 0.5768], ["Ga", 0.4992, 0.8323, 0.5766], ["Ga", 0.4988, 0.3333, 0.576], ["Ga", 0.6668, 0.6664, 0.5764], ["Ga", 0.8335, 0.9993, 0.5766], ["Ga", 0.6673, 0.1666, 0.576], ["Ga", 0.8339, 0.5005, 0.5758], ["Ga", 0.0002, 0.8333, 0.5767], ["Ga", 0.9996, 0.3331, 0.5766], ["N", 0.0, 0.5, 0.562], ["N", 0.1667, 0.8333, 0.562], ["N", 0.0, 0.0, 0.562], ["N", 0.1667, 0.3333, 0.562], ["N", 0.3333, 0.6667, 0.562], ["N", 0.3333, 0.1667, 0.562], ["N", 0.5, 0.5, 0.562], ["N", 0.6667, 0.8333, 0.562], ["N", 0.5, 0.0, 0.562], ["N", 0.6667, 0.3333, 0.562], ["N", 0.8333, 0.6667, 0.562], ["N", 0.8333, 0.1667, 0.562], ["Ga", 0.0, 0.5, 0.5177], ["Ga", 0.1667, 0.8333, 0.5177], ["Ga", 0.0, 0.0, 0.5177], ["Ga", 0.1667, 0.3333, 0.5177], ["Ga", 0.3333, 0.6667, 0.5177], ["Ga", 0.3333, 0.1667, 0.5177], ["Ga", 0.5, 0.5, 0.5177], ["Ga", 0.6667, 0.8333, 0.5177], ["Ga", 0.5, 0.0, 0.5177], ["Ga", 0.6667, 0.3333, 0.5177], ["Ga", 0.8333, 0.6667, 0.5177], ["Ga", 0.8333, 0.1667, 0.5177], ["N", 0.1667, 0.6667, 0.5032], ["N", 0.3333, 1.0, 0.5032], ["N", 0.1667, 0.1667, 0.5032], ["N", 0.3333, 0.5, 0.5032], ["N", 0.5, 0.8333, 0.5032], ["N", 0.5, 0.3333, 0.5032], ["N", 0.6667, 0.6667, 0.5032], ["N", 0.8333, 1.0, 0.5032], ["N", 0.6667, 0.1667, 0.5032], ["N", 0.8333, 0.5, 0.5032], ["N", 0.0, 0.8333, 0.5032], ["N", 1.0, 0.3333, 0.5032], ["Ga", 0.1667, 0.6667, 0.4589], ["Ga", 0.3333, 1.0, 0.4589], ["Ga", 0.1667, 0.1667, 0.4589], ["Ga", 0.3333, 0.5, 0.4589], ["Ga", 0.5, 0.8333, 0.4589], ["Ga", 0.5, 0.3333, 0.4589], ["Ga", 0.6667, 0.6667, 0.4589], ["Ga", 0.8333, 1.0, 0.4589], ["Ga", 0.6667, 0.1667, 0.4589], ["Ga", 0.8333, 0.5, 0.4589], ["Ga", 0.0, 0.8333, 0.4589], ["Ga", 1.0, 0.3333, 0.4589], ["N", 0.0, 0.5, 0.4444], ["N", 0.1667, 0.8333, 0.4444], ["N", 0.0, 0.0, 0.4444], ["N", 0.1667, 0.3333, 0.4444], ["N", 0.3333, 0.6667, 0.4444], ["N", 0.3333, 0.1667, 0.4444], ["N", 0.5, 0.5, 0.4444], ["N", 0.6667, 0.8333, 0.4444], ["N", 0.5, 0.0, 0.4444], ["N", 0.6667, 0.3333, 0.4444], ["N", 0.8333, 0.6667, 0.4444], ["N", 0.8333, 0.1667, 0.4444], ["Ga", 0.0, 0.5, 0.4001], ["Ga", 0.1667, 0.8333, 0.4001], ["Ga", 0.0, 0.0, 0.4001], ["Ga", 0.1667, 0.3333, 0.4001], ["Ga", 0.3333, 0.6667, 0.4001], ["Ga", 0.3333, 0.1667, 0.4001], ["Ga", 0.5, 0.5, 0.4001], ["Ga", 0.6667, 0.8333, 0.4001], ["Ga", 0.5, 0.0, 0.4001], ["Ga", 0.6667, 0.3333, 0.4001], ["Ga", 0.8333, 0.6667, 0.4001], ["Ga", 0.8333, 0.1667, 0.4001], ["N", 0.1667, 0.6667, 0.3856], ["N", 0.3333, 1.0, 0.3856], ["N", 0.1667, 0.1667, 0.3856], ["N", 0.3333, 0.5, 0.3856], ["N", 0.5, 0.8333, 0.3856], ["N", 0.5, 0.3333, 0.3856], ["N", 0.6667, 0.6667, 0.3856], ["N", 0.8333, 1.0, 0.3856], ["N", 0.6667, 0.1667, 0.3856], ["N", 0.8333, 0.5, 0.3856], ["N", 0.0, 0.8333, 0.3856], ["N", 1.0, 0.3333, 0.3856], ["H", 0.3333, 1.0, 0.3625], ["H", 0.1667, 0.1667, 0.3625], ["H", 0.3333, 0.5, 0.3625], ["H", 0.5, 0.8333, 0.3625], ["H", 0.6667, 0.6667, 0.3625], ["H", 0.6667, 0.1667, 0.3625], ["H", 0.8333, 0.5, 0.3625], ["H", 0.0, 0.8333, 0.3625], ["H", 1.0, 0.3333, 0.3625], ["Ga", 0.0044, 0.5073, 0.9979], ["Ga", 0.1684, 0.8463, 0.0024], ["Ga", 0.9984, 0.0052, 0.9994], ["Ga", 0.1635, 0.3345, 0.9997], ["Ga", 0.3367, 0.6698, 0.9956], ["Ga", 0.3362, 0.177, 0.998], ["Ga", 0.5008, 0.5052, 0.9977], ["Ga", 0.6649, 0.8352, 0.0008], ["Ga", 0.5013, 0.0028, 0.003], ["Ga", 0.6679, 0.3367, 0.0019], ["Ga", 0.834, 0.6713, 0.0009], ["Ga", 0.8279, 0.1686, 0.0023], ["N", 0.1718, 0.6747, 0.0125], ["N", 0.3366, 0.0111, 0.0149], ["N", 0.1673, 0.1706, 0.0139], ["N", 0.3317, 0.5024, 0.0127], ["N", 0.4957, 0.8308, 0.0147], ["N", 0.5011, 0.3407, 0.0139], ["N", 0.6655, 0.6678, 0.0144], ["N", 0.8303, 0.0018, 0.0148], ["N", 0.6665, 0.1705, 0.0172], ["N", 0.8378, 0.5039, 0.0142], ["N", 0.9985, 0.841, 0.0157], ["N", 0.9982, 0.3386, 0.014], ["Ga", 0.1682, 0.6674, 0.0578], ["Ga", 0.334, 0.0023, 0.059], ["Ga", 0.167, 0.167, 0.0582], ["Ga", 0.3336, 0.5009, 0.0576], ["Ga", 0.4987, 0.8317, 0.0587], ["Ga", 0.4995, 0.3343, 0.0583], ["Ga", 0.6661, 0.666, 0.0585], ["Ga", 0.8331, 0.9997, 0.0589], ["Ga", 0.667, 0.1673, 0.0601], ["Ga", 0.8347, 0.5005, 0.0585], ["Ga", 0.9994, 0.8346, 0.0592], ["Ga", 0.0002, 0.3347, 0.0585], ["N", 0.0, 0.5, 0.0733], ["N", 0.1667, 0.8333, 0.0733], ["N", 0.0, 0.0, 0.0733], ["N", 0.1667, 0.3333, 0.0733], ["N", 0.3333, 0.6667, 0.0733], ["N", 0.3333, 0.1667, 0.0733], ["N", 0.5, 0.5, 0.0733], ["N", 0.6667, 0.8333, 0.0733], ["N", 0.5, 0.0, 0.0733], ["N", 0.6667, 0.3333, 0.0733], ["N", 0.8333, 0.6667, 0.0733], ["N", 0.8333, 0.1667, 0.0733], ["Ga", 0.0, 0.5, 0.1176], ["Ga", 0.1667, 0.8333, 0.1176], ["Ga", 0.0, 0.0, 0.1176], ["Ga", 0.1667, 0.3333, 0.1176], ["Ga", 0.3333, 0.6667, 0.1176], ["Ga", 0.3333, 0.1667, 0.1176], ["Ga", 0.5, 0.5, 0.1176], ["Ga", 0.6667, 0.8333, 0.1176], ["Ga", 0.5, 0.0, 0.1176], ["Ga", 0.6667, 0.3333, 0.1176], ["Ga", 0.8333, 0.6667, 0.1176], ["Ga", 0.8333, 0.1667, 0.1176], ["N", 0.1667, 0.6667, 0.1321], ["N", 0.3333, 1.0, 0.1321], ["N", 0.1667, 0.1667, 0.1321], ["N", 0.3333, 0.5, 0.1321], ["N", 0.5, 0.8333, 0.1321], ["N", 0.5, 0.3333, 0.1321], ["N", 0.6667, 0.6667, 0.1321], ["N", 0.8333, 1.0, 0.1321], ["N", 0.6667, 0.1667, 0.1321], ["N", 0.8333, 0.5, 0.1321], ["N", 0.0, 0.8333, 0.1321], ["N", 1.0, 0.3333, 0.1321], ["Ga", 0.1667, 0.6667, 0.1764], ["Ga", 0.3333, 1.0, 0.1764], ["Ga", 0.1667, 0.1667, 0.1764], ["Ga", 0.3333, 0.5, 0.1764], ["Ga", 0.5, 0.8333, 0.1764], ["Ga", 0.5, 0.3333, 0.1764], ["Ga", 0.6667, 0.6667, 0.1764], ["Ga", 0.8333, 1.0, 0.1764], ["Ga", 0.6667, 0.1667, 0.1764], ["Ga", 0.8333, 0.5, 0.1764], ["Ga", 0.0, 0.8333, 0.1764], ["Ga", 1.0, 0.3333, 0.1764], ["N", 0.0, 0.5, 0.1909], ["N", 0.1667, 0.8333, 0.1909], ["N", 0.0, 0.0, 0.1909], ["N", 0.1667, 0.3333, 0.1909], ["N", 0.3333, 0.6667, 0.1909], ["N", 0.3333, 0.1667, 0.1909], ["N", 0.5, 0.5, 0.1909], ["N", 0.6667, 0.8333, 0.1909], ["N", 0.5, 0.0, 0.1909], ["N", 0.6667, 0.3333, 0.1909], ["N", 0.8333, 0.6667, 0.1909], ["N", 0.8333, 0.1667, 0.1909], ["Ga", 0.0, 0.5, 0.2352], ["Ga", 0.1667, 0.8333, 0.2352], ["Ga", 0.0, 0.0, 0.2352], ["Ga", 0.1667, 0.3333, 0.2352], ["Ga", 0.3333, 0.6667, 0.2352], ["Ga", 0.3333, 0.1667, 0.2352], ["Ga", 0.5, 0.5, 0.2352], ["Ga", 0.6667, 0.8333, 0.2352], ["Ga", 0.5, 0.0, 0.2352], ["Ga", 0.6667, 0.3333, 0.2352], ["Ga", 0.8333, 0.6667, 0.2352], ["Ga", 0.8333, 0.1667, 0.2352], ["N", 0.1667, 0.6667, 0.2497], ["N", 0.3333, 1.0, 0.2497], ["N", 0.1667, 0.1667, 0.2497], ["N", 0.3333, 0.5, 0.2497], ["N", 0.5, 0.8333, 0.2497], ["N", 0.5, 0.3333, 0.2497], ["N", 0.6667, 0.6667, 0.2497], ["N", 0.8333, 1.0, 0.2497], ["N", 0.6667, 0.1667, 0.2497], ["N", 0.8333, 0.5, 0.2497], ["N", 0.0, 0.8333, 0.2497], ["N", 1.0, 0.3333, 0.2497], ["H", 0.3333, 1.0, 0.2728], ["H", 0.1667, 0.1667, 0.2728], ["H", 0.3333, 0.5, 0.2728], ["H", 0.5, 0.8333, 0.2728], ["H", 0.6667, 0.6667, 0.2728], ["H", 0.6667, 0.1667, 0.2728], ["H", 0.8333, 0.5, 0.2728], ["H", 0.0, 0.8333, 0.2728], ["H", 1.0, 0.3333, 0.2728], ["O", 0.1292, 0.333, 0.6767], ["O", 0.0257, 0.2106, 0.8531], ["O", 0.0498, 0.3546, 0.7843], ["O", 0.1461, 0.808, 0.6787], ["O", 0.3358, 0.199, 0.9557], ["O", 0.2602, 0.5987, 0.8872], ["Ti", 0.8165, 0.4933, 0.6968], ["Hf", 0.8727, 0.2414, 0.8729], ["O", 0.7907, 0.2407, 0.7768], ["Ti", 0.5117, 0.1691, 0.6915], ["O", 0.338, 0.5249, 0.7304], ["O", 0.7834, 0.4528, 0.7923], ["Hf", 0.2765, 0.0271, 0.9279], ["O", 0.0685, 0.986, 0.8459], ["O", 0.1529, 0.7715, 0.8525], ["O", 0.4947, 0.6094, 0.8428], ["O", 0.3418, 0.1989, 0.8959], ["Hf", 0.664, 0.6374, 0.8689], ["O", 0.9329, 0.671, 0.8982], ["Ti", 0.6189, 0.3865, 0.8142], ["O", 0.9905, 0.9659, 0.6783], ["O", 0.4201, 0.3173, 0.7402], ["O", 0.9593, 0.7885, 0.7847], ["Hf", 0.7923, 0.0586, 0.7706], ["O", 0.2596, 0.7425, 0.7394], ["Hf", 0.9035, 0.8852, 0.8182], ["O", 0.16, 0.884, 0.9617], ["O", 0.638, 0.8067, 0.9597], ["O", 0.6545, 0.8266, 0.6771], ["O", 0.8612, 0.6777, 0.9607], ["Hf", 0.981, 0.3085, 0.704], ["O", 0.6629, 0.3089, 0.9611], ["O", 0.2052, 0.1458, 0.7883], ["O", 0.1275, 0.3322, 0.9581], ["O", 0.4768, 0.542, 0.8982], ["O", 0.6127, 0.2289, 0.8358], ["O", 0.9876, 0.3385, 0.9103], ["O", 0.598, 0.6416, 0.7348], ["O", 0.0104, 0.6905, 0.7265], ["O", 0.8016, 0.3213, 0.7177], ["Ti", 0.9367, 0.418, 0.8008], ["Hf", 0.4803, 0.0297, 0.8184], ["O", 0.8411, 0.647, 0.6764], ["O", 0.8141, 0.1675, 0.9591], ["O", 0.2166, 0.823, 0.9107], ["Ti", 0.5316, 0.697, 0.9314], ["O", 0.8712, 0.0712, 0.9025], ["Hf", 0.1416, 0.2636, 0.8109], ["O", 0.7324, 0.8133, 0.787], ["O", 0.5209, 0.8403, 0.9001], ["O", 0.4847, 0.5264, 0.6745], ["O", 0.8404, 0.1388, 0.6762], ["O", 0.9139, 0.3832, 0.8393], ["Hf", 0.7682, 0.6817, 0.7586], ["Ti", 0.3166, 0.4805, 0.8616], ["O", 0.7163, 0.2428, 0.899], ["Ti", 0.7026, 0.9264, 0.8841], ["Hf", 0.3296, 0.81, 0.8765], ["O", 0.4923, 0.5131, 0.9552], ["Hf", 0.2222, 0.54, 0.7663], ["O", 0.7386, 0.5021, 0.7342], ["O", 0.0938, 0.4917, 0.7274], ["O", 0.2881, 0.2963, 0.8455], ["O", 0.6597, 0.3488, 0.6747], ["O", 0.4261, 0.8294, 0.8348], ["O", 0.2975, 0.4099, 0.782], ["Hf", 0.1512, 0.1553, 0.8767], ["O", 0.5276, 0.0106, 0.9628], ["Ti", 0.0381, 0.8118, 0.8715], ["O", 0.0839, 0.6027, 0.787], ["Ti", 0.0382, 0.8584, 0.7055], ["O", 0.6837, 0.9401, 0.7355], ["O", 0.2285, 0.348, 0.9024], ["O", 0.6155, 0.9806, 0.7971], ["O", 0.9397, 0.0736, 0.7999], ["O", 0.8645, 0.7225, 0.8473], ["O", 0.8738, 0.8366, 0.7267], ["Hf", 0.6812, 0.3082, 0.7532], ["O", 0.404, 0.0232, 0.8603], ["O", 0.102, 0.9755, 0.902], ["O", 0.2149, 0.4757, 0.8316], ["O", 0.9366, 0.1469, 0.732], ["O", 0.9815, 0.4958, 0.6776], ["Ti", 0.1623, 0.6611, 0.7053], ["O", 0.3448, 0.6453, 0.952], ["Hf", 0.019, 0.7033, 0.9381], ["Ti", 0.9593, 0.1715, 0.9391], ["O", 0.3108, 0.9525, 0.7873], ["O", 0.5122, 0.2247, 0.7875], ["O", 0.0484, 0.5482, 0.9547], ["O", 0.705, 0.7666, 0.9041], ["O", 0.3584, 0.1592, 0.6764], ["Hf", 0.3272, 0.1272, 0.7609], ["O", 0.5811, 0.3881, 0.9105], ["O", 0.4734, 0.0879, 0.9158], ["O", 0.1717, 0.9591, 0.7354], ["O", 0.3147, 0.6748, 0.6794], ["O", 0.511, 0.1438, 0.7327], ["Hf", 0.5469, 0.7724, 0.8117], ["O", 0.6116, 0.4407, 0.8525], ["O", 0.4156, 0.6795, 0.7801], ["O", 0.5945, 0.5163, 0.7865], ["O", 0.9882, 0.0494, 0.9592], ["Hf", 0.1355, 0.7901, 0.7681], ["Ti", 0.4466, 0.4749, 0.7566], ["Hf", 0.8175, 0.9721, 0.7032], ["O", 0.7215, 0.8382, 0.847], ["Hf", 0.1716, 0.4872, 0.9267], ["O", 0.7061, 0.0574, 0.859], ["Ti", 0.4278, 0.376, 0.9232], ["Hf", 0.5414, 0.2283, 0.8799], ["O", 0.52, 0.0301, 0.6746], ["Ti", 0.6399, 0.1638, 0.9408], ["Hf", 0.4835, 0.6594, 0.7007]]}, "structure_after_r2scan": {"lattice_angstrom": [[9.567, 5.524, 0.0], [-9.567, 5.524, 0.0], [0.0, 0.0, 44.166]], "sites_fractional": [["Ga", 0.9971, 0.4955, 0.6347], ["Ga", 0.165, 0.8282, 0.6361], ["Ga", 0.0006, 0.995, 0.6361], ["Ga", 0.1634, 0.3309, 0.6369], ["Ga", 0.3285, 0.6623, 0.6363], ["Ga", 0.3326, 0.1629, 0.6356], ["Ga", 0.4969, 0.4976, 0.6347], ["Ga", 0.6644, 0.8281, 0.6349], ["Ga", 0.4995, 0.9972, 0.634], ["Ga", 0.666, 0.3337, 0.6322], ["Ga", 0.833, 0.6639, 0.6351], ["Ga", 0.8316, 0.1598, 0.6351], ["N", 0.1642, 0.6626, 0.6211], ["N", 0.33, 0.9943, 0.6208], ["N", 0.1657, 0.1639, 0.6222], ["N", 0.3288, 0.4973, 0.621], ["N", 0.4971, 0.8283, 0.6212], ["N", 0.4969, 0.3314, 0.6202], ["N", 0.667, 0.6636, 0.6207], ["N", 0.8331, 0.9937, 0.6209], ["N", 0.6679, 0.1656, 0.6202], ["N", 0.8336, 0.4988, 0.6198], ["N", 0.0004, 0.8299, 0.6209], ["N", 0.996, 0.3292, 0.6207], ["Ga", 0.1667, 0.6664, 0.5768], ["Ga", 0.3325, 0.9991, 0.5767], ["Ga", 0.1665, 0.1666, 0.5773], ["Ga", 0.3321, 0.4996, 0.5769], ["Ga", 0.4993, 0.8322, 0.5767], ["Ga", 0.499, 0.3332, 0.5762], ["Ga", 0.667, 0.6664, 0.5766], ["Ga", 0.8336, 0.9991, 0.5767], ["Ga", 0.6675, 0.1666, 0.5762], ["Ga", 0.834, 0.5004, 0.576], ["Ga", 0.0003, 0.8331, 0.5768], ["Ga", 0.9996, 0.3329, 0.5767], ["N", 0.0, 0.5, 0.562], ["N", 0.1667, 0.8333, 0.562], ["N", 0.0, 0.0, 0.562], ["N", 0.1667, 0.3333, 0.562], ["N", 0.3333, 0.6667, 0.562], ["N", 0.3333, 0.1667, 0.562], ["N", 0.5, 0.5, 0.562], ["N", 0.6667, 0.8333, 0.562], ["N", 0.5, 0.0, 0.562], ["N", 0.6667, 0.3333, 0.562], ["N", 0.8333, 0.6667, 0.562], ["N", 0.8333, 0.1667, 0.562], ["Ga", 0.0, 0.5, 0.5177], ["Ga", 0.1667, 0.8333, 0.5177], ["Ga", 0.0, 0.0, 0.5177], ["Ga", 0.1667, 0.3333, 0.5177], ["Ga", 0.3333, 0.6667, 0.5177], ["Ga", 0.3333, 0.1667, 0.5177], ["Ga", 0.5, 0.5, 0.5177], ["Ga", 0.6667, 0.8333, 0.5177], ["Ga", 0.5, 0.0, 0.5177], ["Ga", 0.6667, 0.3333, 0.5177], ["Ga", 0.8333, 0.6667, 0.5177], ["Ga", 0.8333, 0.1667, 0.5177], ["N", 0.1667, 0.6667, 0.5032], ["N", 0.3333, 1.0, 0.5032], ["N", 0.1667, 0.1667, 0.5032], ["N", 0.3333, 0.5, 0.5032], ["N", 0.5, 0.8333, 0.5032], ["N", 0.5, 0.3333, 0.5032], ["N", 0.6667, 0.6667, 0.5032], ["N", 0.8333, 1.0, 0.5032], ["N", 0.6667, 0.1667, 0.5032], ["N", 0.8333, 0.5, 0.5032], ["N", 0.0, 0.8333, 0.5032], ["N", 1.0, 0.3333, 0.5032], ["Ga", 0.1667, 0.6667, 0.4589], ["Ga", 0.3333, 1.0, 0.4589], ["Ga", 0.1667, 0.1667, 0.4589], ["Ga", 0.3333, 0.5, 0.4589], ["Ga", 0.5, 0.8333, 0.4589], ["Ga", 0.5, 0.3333, 0.4589], ["Ga", 0.6667, 0.6667, 0.4589], ["Ga", 0.8333, 1.0, 0.4589], ["Ga", 0.6667, 0.1667, 0.4589], ["Ga", 0.8333, 0.5, 0.4589], ["Ga", 0.0, 0.8333, 0.4589], ["Ga", 1.0, 0.3333, 0.4589], ["N", 0.0, 0.5, 0.4444], ["N", 0.1667, 0.8333, 0.4444], ["N", 0.0, 0.0, 0.4444], ["N", 0.1667, 0.3333, 0.4444], ["N", 0.3333, 0.6667, 0.4444], ["N", 0.3333, 0.1667, 0.4444], ["N", 0.5, 0.5, 0.4444], ["N", 0.6667, 0.8333, 0.4444], ["N", 0.5, 0.0, 0.4444], ["N", 0.6667, 0.3333, 0.4444], ["N", 0.8333, 0.6667, 0.4444], ["N", 0.8333, 0.1667, 0.4444], ["Ga", 0.0, 0.5, 0.4001], ["Ga", 0.1667, 0.8333, 0.4001], ["Ga", 0.0, 0.0, 0.4001], ["Ga", 0.1667, 0.3333, 0.4001], ["Ga", 0.3333, 0.6667, 0.4001], ["Ga", 0.3333, 0.1667, 0.4001], ["Ga", 0.5, 0.5, 0.4001], ["Ga", 0.6667, 0.8333, 0.4001], ["Ga", 0.5, 0.0, 0.4001], ["Ga", 0.6667, 0.3333, 0.4001], ["Ga", 0.8333, 0.6667, 0.4001], ["Ga", 0.8333, 0.1667, 0.4001], ["N", 0.1667, 0.6667, 0.3856], ["N", 0.3333, 1.0, 0.3856], ["N", 0.1667, 0.1667, 0.3856], ["N", 0.3333, 0.5, 0.3856], ["N", 0.5, 0.8333, 0.3856], ["N", 0.5, 0.3333, 0.3856], ["N", 0.6667, 0.6667, 0.3856], ["N", 0.8333, 1.0, 0.3856], ["N", 0.6667, 0.1667, 0.3856], ["N", 0.8333, 0.5, 0.3856], ["N", 0.0, 0.8333, 0.3856], ["N", 1.0, 0.3333, 0.3856], ["H", 0.3333, 1.0, 0.3625], ["H", 0.1667, 0.1667, 0.3625], ["H", 0.3333, 0.5, 0.3625], ["H", 0.5, 0.8333, 0.3625], ["H", 0.6667, 0.6667, 0.3625], ["H", 0.6667, 0.1667, 0.3625], ["H", 0.8333, 0.5, 0.3625], ["H", 0.0, 0.8333, 0.3625], ["H", 1.0, 0.3333, 0.3625], ["Ga", 0.0065, 0.5069, 0.9976], ["Ga", 0.1701, 0.8454, 0.0029], ["Ga", 0.0016, 0.004, 0.0], ["Ga", 0.1661, 0.3337, 0.0001], ["Ga", 0.3387, 0.6681, 0.9956], ["Ga", 0.3382, 0.175, 0.9982], ["Ga", 0.5031, 0.5036, 0.998], ["Ga", 0.6678, 0.8347, 0.0009], ["Ga", 0.4986, 0.0037, 0.0021], ["Ga", 0.6707, 0.3365, 0.0014], ["Ga", 0.837, 0.6704, 0.0008], ["Ga", 0.8297, 0.1669, 0.0026], ["N", 0.1738, 0.6737, 0.0127], ["N", 0.3362, 0.0103, 0.0159], ["N", 0.1701, 0.1704, 0.0142], ["N", 0.3345, 0.5018, 0.0131], ["N", 0.4984, 0.8336, 0.0136], ["N", 0.5042, 0.3395, 0.0138], ["N", 0.6678, 0.6672, 0.0143], ["N", 0.8329, 0.0014, 0.0151], ["N", 0.667, 0.1684, 0.0164], ["N", 0.8399, 0.5027, 0.0143], ["N", 0.0, 0.8397, 0.0159], ["N", 0.9995, 0.3374, 0.0138], ["Ga", 0.1683, 0.6672, 0.0577], ["Ga", 0.3339, 0.0022, 0.0593], ["Ga", 0.1676, 0.167, 0.0584], ["Ga", 0.334, 0.5008, 0.0578], ["Ga", 0.4988, 0.8324, 0.0582], ["Ga", 0.5, 0.3341, 0.0582], ["Ga", 0.6665, 0.666, 0.0585], ["Ga", 0.8333, 0.9996, 0.059], ["Ga", 0.6666, 0.1669, 0.0597], ["Ga", 0.8349, 0.5004, 0.0585], ["Ga", 0.9995, 0.8344, 0.0593], ["Ga", 0.0002, 0.3347, 0.0585], ["N", 0.0, 0.5, 0.0733], ["N", 0.1667, 0.8333, 0.0733], ["N", 0.0, 0.0, 0.0733], ["N", 0.1667, 0.3333, 0.0733], ["N", 0.3333, 0.6667, 0.0733], ["N", 0.3333, 0.1667, 0.0733], ["N", 0.5, 0.5, 0.0733], ["N", 0.6667, 0.8333, 0.0733], ["N", 0.5, 0.0, 0.0733], ["N", 0.6667, 0.3333, 0.0733], ["N", 0.8333, 0.6667, 0.0733], ["N", 0.8333, 0.1667, 0.0733], ["Ga", 0.0, 0.5, 0.1176], ["Ga", 0.1667, 0.8333, 0.1176], ["Ga", 0.0, 0.0, 0.1176], ["Ga", 0.1667, 0.3333, 0.1176], ["Ga", 0.3333, 0.6667, 0.1176], ["Ga", 0.3333, 0.1667, 0.1176], ["Ga", 0.5, 0.5, 0.1176], ["Ga", 0.6667, 0.8333, 0.1176], ["Ga", 0.5, 0.0, 0.1176], ["Ga", 0.6667, 0.3333, 0.1176], ["Ga", 0.8333, 0.6667, 0.1176], ["Ga", 0.8333, 0.1667, 0.1176], ["N", 0.1667, 0.6667, 0.1321], ["N", 0.3333, 1.0, 0.1321], ["N", 0.1667, 0.1667, 0.1321], ["N", 0.3333, 0.5, 0.1321], ["N", 0.5, 0.8333, 0.1321], ["N", 0.5, 0.3333, 0.1321], ["N", 0.6667, 0.6667, 0.1321], ["N", 0.8333, 1.0, 0.1321], ["N", 0.6667, 0.1667, 0.1321], ["N", 0.8333, 0.5, 0.1321], ["N", 0.0, 0.8333, 0.1321], ["N", 1.0, 0.3333, 0.1321], ["Ga", 0.1667, 0.6667, 0.1764], ["Ga", 0.3333, 1.0, 0.1764], ["Ga", 0.1667, 0.1667, 0.1764], ["Ga", 0.3333, 0.5, 0.1764], ["Ga", 0.5, 0.8333, 0.1764], ["Ga", 0.5, 0.3333, 0.1764], ["Ga", 0.6667, 0.6667, 0.1764], ["Ga", 0.8333, 1.0, 0.1764], ["Ga", 0.6667, 0.1667, 0.1764], ["Ga", 0.8333, 0.5, 0.1764], ["Ga", 0.0, 0.8333, 0.1764], ["Ga", 1.0, 0.3333, 0.1764], ["N", 0.0, 0.5, 0.1909], ["N", 0.1667, 0.8333, 0.1909], ["N", 0.0, 0.0, 0.1909], ["N", 0.1667, 0.3333, 0.1909], ["N", 0.3333, 0.6667, 0.1909], ["N", 0.3333, 0.1667, 0.1909], ["N", 0.5, 0.5, 0.1909], ["N", 0.6667, 0.8333, 0.1909], ["N", 0.5, 0.0, 0.1909], ["N", 0.6667, 0.3333, 0.1909], ["N", 0.8333, 0.6667, 0.1909], ["N", 0.8333, 0.1667, 0.1909], ["Ga", 0.0, 0.5, 0.2352], ["Ga", 0.1667, 0.8333, 0.2352], ["Ga", 0.0, 0.0, 0.2352], ["Ga", 0.1667, 0.3333, 0.2352], ["Ga", 0.3333, 0.6667, 0.2352], ["Ga", 0.3333, 0.1667, 0.2352], ["Ga", 0.5, 0.5, 0.2352], ["Ga", 0.6667, 0.8333, 0.2352], ["Ga", 0.5, 0.0, 0.2352], ["Ga", 0.6667, 0.3333, 0.2352], ["Ga", 0.8333, 0.6667, 0.2352], ["Ga", 0.8333, 0.1667, 0.2352], ["N", 0.1667, 0.6667, 0.2497], ["N", 0.3333, 1.0, 0.2497], ["N", 0.1667, 0.1667, 0.2497], ["N", 0.3333, 0.5, 0.2497], ["N", 0.5, 0.8333, 0.2497], ["N", 0.5, 0.3333, 0.2497], ["N", 0.6667, 0.6667, 0.2497], ["N", 0.8333, 1.0, 0.2497], ["N", 0.6667, 0.1667, 0.2497], ["N", 0.8333, 0.5, 0.2497], ["N", 0.0, 0.8333, 0.2497], ["N", 1.0, 0.3333, 0.2497], ["H", 0.3333, 1.0, 0.2728], ["H", 0.1667, 0.1667, 0.2728], ["H", 0.3333, 0.5, 0.2728], ["H", 0.5, 0.8333, 0.2728], ["H", 0.6667, 0.6667, 0.2728], ["H", 0.6667, 0.1667, 0.2728], ["H", 0.8333, 0.5, 0.2728], ["H", 0.0, 0.8333, 0.2728], ["H", 1.0, 0.3333, 0.2728], ["O", 0.1333, 0.3283, 0.677], ["O", 0.0356, 0.199, 0.8554], ["O", 0.0562, 0.3474, 0.7855], ["O", 0.1482, 0.8028, 0.6785], ["O", 0.3494, 0.1972, 0.956], ["O", 0.2715, 0.5917, 0.8879], ["Ti", 0.822, 0.4912, 0.6974], ["Hf", 0.8843, 0.2352, 0.8734], ["O", 0.7969, 0.2334, 0.7763], ["Ti", 0.5153, 0.1682, 0.6915], ["O", 0.3422, 0.521, 0.731], ["O", 0.7867, 0.443, 0.7923], ["Hf", 0.3108, 0.0213, 0.9302], ["O", 0.0712, 0.9761, 0.8467], ["O", 0.1621, 0.7622, 0.8555], ["O", 0.502, 0.602, 0.8433], ["O", 0.3568, 0.1897, 0.8974], ["Hf", 0.6709, 0.6299, 0.8692], ["O", 0.9449, 0.6679, 0.8988], ["Ti", 0.6221, 0.378, 0.8137], ["O", 0.9923, 0.961, 0.6782], ["O", 0.4147, 0.3058, 0.7399], ["O", 0.9611, 0.7795, 0.7845], ["Hf", 0.7961, 0.0497, 0.7712], ["O", 0.2615, 0.7359, 0.739], ["Hf", 0.9074, 0.8768, 0.8184], ["O", 0.1677, 0.8874, 0.9626], ["O", 0.6436, 0.8078, 0.9598], ["O", 0.6564, 0.8231, 0.6773], ["O", 0.8745, 0.6752, 0.9612], ["Hf", 0.9843, 0.3022, 0.7042], ["O", 0.6809, 0.3163, 0.9605], ["O", 0.2103, 0.1386, 0.7889], ["O", 0.1314, 0.3271, 0.9588], ["O", 0.4858, 0.5345, 0.8985], ["O", 0.6198, 0.2218, 0.8346], ["O", 0.998, 0.3304, 0.9112], ["O", 0.5995, 0.6346, 0.7351], ["O", 0.0108, 0.6805, 0.7258], ["O", 0.8071, 0.3186, 0.7176], ["Ti", 0.9412, 0.4095, 0.8008], ["Hf", 0.481, 0.0217, 0.8179], ["O", 0.8443, 0.644, 0.6767], ["O", 0.806, 0.1523, 0.9593], ["O", 0.2457, 0.815, 0.9153], ["Ti", 0.5434, 0.6894, 0.9319], ["O", 0.8755, 0.0626, 0.9041], ["Hf", 0.1464, 0.2544, 0.8122], ["O", 0.7352, 0.8051, 0.7877], ["O", 0.5299, 0.8294, 0.901], ["O", 0.4896, 0.5228, 0.675], ["O", 0.8424, 0.1348, 0.6764], ["O", 0.9209, 0.3725, 0.8393], ["Hf", 0.7686, 0.6746, 0.7587], ["Ti", 0.3252, 0.4699, 0.8628], ["O", 0.7343, 0.2531, 0.8993], ["Ti", 0.7102, 0.9194, 0.8848], ["Hf", 0.3415, 0.8041, 0.8779], ["O", 0.5024, 0.5104, 0.9555], ["Hf", 0.2259, 0.5324, 0.7666], ["O", 0.7406, 0.4946, 0.7346], ["O", 0.0971, 0.4851, 0.7276], ["O", 0.2972, 0.2845, 0.8463], ["O", 0.665, 0.347, 0.6748], ["O", 0.4356, 0.8263, 0.836], ["O", 0.3018, 0.4044, 0.7827], ["Hf", 0.1668, 0.1434, 0.8778], ["O", 0.4922, 0.0297, 0.9617], ["Ti", 0.0429, 0.8048, 0.8713], ["O", 0.0869, 0.595, 0.787], ["Ti", 0.0375, 0.8503, 0.7052], ["O", 0.6881, 0.9304, 0.7361], ["O", 0.2405, 0.339, 0.9033], ["O", 0.6218, 0.9749, 0.7977], ["O", 0.9436, 0.0665, 0.8009], ["O", 0.8684, 0.7124, 0.8471], ["O", 0.8757, 0.8291, 0.7266], ["Hf", 0.6864, 0.3005, 0.7531], ["O", 0.4063, 0.0196, 0.859], ["O", 0.1251, 0.9618, 0.9024], ["O", 0.2192, 0.4618, 0.8334], ["O", 0.9401, 0.1407, 0.7321], ["O", 0.9857, 0.4922, 0.6776], ["Ti", 0.1642, 0.6535, 0.705], ["O", 0.3516, 0.6385, 0.9528], ["Hf", 0.0343, 0.708, 0.9383], ["Ti", 0.9616, 0.1658, 0.9398], ["O", 0.3103, 0.9422, 0.787], ["O", 0.514, 0.216, 0.787], ["O", 0.0579, 0.5472, 0.9547], ["O", 0.7141, 0.7577, 0.9049], ["O", 0.362, 0.1588, 0.6765], ["Hf", 0.3276, 0.1168, 0.7607], ["O", 0.5916, 0.383, 0.9103], ["O", 0.4991, 0.0786, 0.9114], ["O", 0.1705, 0.9495, 0.7352], ["O", 0.3178, 0.6689, 0.6795], ["O", 0.5155, 0.1401, 0.7325], ["Hf", 0.5504, 0.7654, 0.8124], ["O", 0.6169, 0.433, 0.8522], ["O", 0.4137, 0.675, 0.7818], ["O", 0.5978, 0.507, 0.7859], ["O", 0.9899, 0.0449, 0.9599], ["Hf", 0.1363, 0.7804, 0.7675], ["Ti", 0.4474, 0.4644, 0.7564], ["Hf", 0.8209, 0.9673, 0.7035], ["O", 0.7286, 0.8324, 0.8479], ["Hf", 0.1811, 0.4837, 0.9274], ["O", 0.7128, 0.0537, 0.8611], ["Ti", 0.4366, 0.3676, 0.9233], ["Hf", 0.5542, 0.2257, 0.8785], ["O", 0.5229, 0.0282, 0.6747], ["Ti", 0.6526, 0.1707, 0.9398], ["Hf", 0.4874, 0.6553, 0.701]]}, "definitions": "The barrier for holes is the channel's valence edge less the insulator's, and that for electrons is the insulator's conduction edge less the channel's. By our own rule, the glass's valence edge passes over one filled level for every 20 anions, which in oxides usually puts it 0.2 to 0.7 eV under the highest, and with nitrogen can put it further. Its conduction edge passes over up to as many empty levels that are spread over fewer than ten atoms.", "run_times": ["r²SCAN and HSE06 on the channel's crystal (4 atoms): 11 s on 16 vCPUs (Intel Xeon).", "melt, quench and vibrations of the glass with PET-MAD, 6 runs (105 atoms): 1,919 to 3,175 s each on 4 vCPUs (AMD EPYC).", "r²SCAN relaxation of the glass in the DFT code, 6 runs (105 atoms): 136 to 359 s each on 16 vCPUs (AMD EPYC).", "levels of the glass in the DFT code, once with HSE06 and twice with dielectric-dependent PBE0, 6 runs (105 atoms): 445 to 846 s each on 16 vCPUs (AMD EPYC, Intel Xeon).", "melt and quench of the insulator on the channel with PET-MAD, 10 runs (282 atoms): 1,068 to 2,437 s each on 16 vCPUs (AMD EPYC, Intel Xeon).", "r²SCAN relaxation of the stack in the DFT code, 10 runs (372 atoms): 495 to 902 s each on 16 vCPUs (AMD EPYC, Intel Xeon)."]}